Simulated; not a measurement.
{"formula": "Nb6FeCo", "space_group": "Pm-3", "property": "magnetic ground state among collinear orders", "method": {"name": "r²SCAN", "program": "dft", "known_error": "On metals of V to Ni other than oxides and halides in our tests, it told rightly whether a magnet has a net moment or is an antiferromagnet in 82 of 96, made strong magnets' net moments 14% too large on average, and gave moments to 13 of 22 that have no magnetic order. Its competing phases and elements may have used any of our builds. Put on one zero, their energies agreed within 0.13 meV per atom in nine of ten, but about one magnetic run in fifty ended in another state."}, "notes": ["The moments are spins alone, and a site's is that within a sphere whose radius is about 0.4 of its atom's shortest bond.", "r²SCAN puts the magnetic metals Cr, Fe and Co too low in energy beside many of their compounds, so one that has been made can seem unstable, most of all where that element is among its competing phases.", "Plain r²SCAN's moments in the antiferromagnetic metals that we tested were about right where the measured ones are large, but 1 to 2 μB too high where those are about 2 μB or less. Plain r²SCAN also gives moments, small or large, to many metals that have no magnetic order."], "caution": "Some of these results are doubtful; see the notes after them.", "structure": {"cell": {"a": 5.087}, "sites": [["Nb", "6f", 0.25, 0, 0.5], ["Co", "1a", 0, 0, 0], ["Fe", "1b", 0.5, 0.5, 0.5]], "relaxed_in": "r²SCAN", "starting_structure": "a guess, made by putting other elements into a structure that a learned potential had relaxed, and scaling its cell"}, "values": {"magnetic_order": "antiferromagnetic", "kind_of_order_is_decided_in_this_method": true, "net_moment_μB_per_formula_unit": 0.0, "site_moments_μB": {"Co": [1.36, -1.36], "Fe": [2.51, -2.51]}, "list_of_orders": [{"order": "the ground state's order (spins opposed in half of the Co–Fe pairs at 4.41 Å, all of the Co–Co pairs at 5.09 Å and all of the Fe–Fe pairs at 5.09 Å)", "energy_meV_per_magnetic_atom": -61}, {"order": "spins opposed in half of the Co–Fe pairs at 4.41 Å, none of the Co–Co pairs at 5.09 Å and all of the Fe–Fe pairs at 5.09 Å", "energy_meV_per_magnetic_atom": -50}, {"order": "spins opposed in half of the Co–Fe pairs at 4.41 Å, 2/3 of the Co–Co pairs at 5.09 Å and 2/3 of the Fe–Fe pairs at 5.09 Å", "energy_meV_per_magnetic_atom": -35}, {"order": "parallel spins", "energy_meV_per_magnetic_atom": 0}]}, "ground_state": {"method": "r²SCAN", "program": "dft", "energy_above_hull_meV_per_atom": 64}, "notes_on_the_results": {"notes": ["By their coarse meshes of k-points, the list's energies can be several meV off.", "Spins are opposed in half of the Co–Fe pairs at 4.41 Å and in all of the Co–Co pairs at 5.09 Å. The spins form (111) layers 1.5 Å apart, two up and two down.", "This is the lowest state found from eight collinear starts. The list's distances and energies, per Co or Fe atom, are from rougher runs with fewer k-points, on the structure relaxed from parallel spins. With the full k-points, and relaxed only where that promised a gain, this state lies 61 meV per Co or Fe atom below parallel spins. Relaxing this order promised next to no gain, so its structure is the one to which the parallel start relaxed. The list leaves out further states, from −1.2 up."]}}